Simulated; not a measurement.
{"formula": "Na2PbUO6", "space_group": "R3", "property": "refractive index and optical absorption", "method": {"name": "r²SCAN by independent particles, moved to HSE06's gap, without excitons, local fields, phonons or spin–orbit coupling", "program": "dft", "known_error": "In our tests on 54 crystals with direct gaps over 1.2 eV, it missed the refractive index measured below the gap by 3% on average, while Abbe numbers were about a quarter too high, and absorption near the edge was often only half the measured."}, "notes": ["With an empty 5f shell, the real absorption can begin far under HSE06's gap. UO₃'s begins about 1 eV under it (Wei et al., Chem. Sci. 16, 6744, 2025), and uranyl salts absorb from 2.5 eV (Skrodzki et al., Sci. Rep. 8, 11629, 2018), though our HSE06 gives UO₂F₂ a gap of 5.0 eV. If p, d or f levels of Pb and uranium form a band edge, spin–orbit coupling mixes them, which can brighten a weak or forbidden transition, though not one that parity forbids, and can shrink the spread between polarisations. r²SCAN misplaces the f levels of uranium, so the transitions from or to them are unreliable.", "The onsets share the error of HSE06's gap. In our three tests on gaps that end in an empty f level, HSE06 without spin–orbit coupling lay 0 to 1.1 eV above the measured optical gap.", "Coordinates of k are in the reciprocal axes of the conventional cell.", "The remaining notes are on the crystal's structure and ground state.", "Where empty 5f levels set the gap, that in r²SCAN can be far narrower than a hybrid functional's, and we haven't tested it against measurement.", "With spin–orbit coupling a gap in r²SCAN is usually too narrow, so it needn't be nearer the real one than the gap without."], "caution": "Some of these results are doubtful; see the notes after them.", "structure": {"cell": {"a": 5.735, "c": 14.518}, "sites": [["Na", "3a", 0, 0, 0], ["Na", "3a", 0, 0, 0.4984], ["Pb", "3a", 0, 0, 0.2282], ["U", "3a", 0, 0, 0.7268], ["O", "9b", 0.0005, 0.4062, 0.4705], ["O", "9b", 0.0788, 0.7291, 0.3076]], "relaxed_in": "r²SCAN", "starting_structure": "a calculated one from the Alexandria database"}, "values": {"refractive_index_at_long_wavelengths": 2.14, "electronic_permittivity": 4.59, "refractive_index_at_589_nm": 2.25, "refractive_index_at_589_nm_by_polarisation": {"across c": 2.25, "along c": 2.24}, "birefringence_at_long_wavelengths": 0.008, "birefringence_at_589_nm": 0.011, "abbe_number": 14, "onset_of_direct_absorption_at_1_per_μm_eV": 3.22, "onset_above_band_gap_eV": 0.3, "onset_of_direct_absorption_at_10_per_μm_eV": 3.59, "direct_absorption_at_589_nm_per_μm": 0, "efficiency_of_an_ideal_solar_cell_0.5_μm_thick_by_direct_absorption_percent": 2.6}, "ground_state": {"method": "r²SCAN", "program": "dft", "energy_above_hull_meV_per_atom": 27, "magnetic_order": "none"}, "notes_on_the_results": {"notes": ["Every transition is moved up by 0.95 eV, which makes the least direct gap 3.07 eV, as in HSE06. The band gap in HSE06 is 2.92 eV, and without phonons nothing is absorbed between the two.", "The transition across r²SCAN's least direct gap, at the zone-boundary point k = (0, 0, 1.5), is weak: its Kane energy 2|p|²/m is 0.02 eV, as a mean over polarisations (0.03 across c and 0.00 along c). That is summed over the 2 transitions within about 0.03 eV of the lowest. The first transition at that point whose mean Kane energy is 1 eV or more lies 2.52 eV higher.", "Some polarisation reaches 1 per μm at 3.20 eV, and at 3.30 eV all of them do, a spread of 0.09 eV. By axis, it is first reached at 3.20 eV across c and 3.30 eV along c.", "Up to 10 eV, the mean ε₂, smoothed by 0.1 eV, has peaks of 5.3 at 4.5 eV, 6.5 at 5.9 eV and 7.0 at 6.9 eV.", "Sunlight (AM1.5G) offers 2.3 mA/cm² above the band gap of 2.92 eV, of which a film 500 nm thick on a mirror, with no reflection at its front, absorbs 1.1 by direct transitions. With only the radiative loss of a perfect absorber with that gap, a film's efficiency would be 2.6%.", "Spin–orbit coupling, which is left out, narrows the least direct gap by 0.31 eV, and may move the onsets by as much. A solar cell's efficiency could be far from this one."]}, "run_times": {"this_property": ["HSE06 single point (10 atoms, 4×4×4 k-mesh): 11 s on 16 vCPUs (AMD EPYC).", "r²SCAN single point with independent-particle optics (10 atoms, 5×5×5 k-mesh, 84 bands, k·p interpolation between the k-points): 28 s on 4 vCPUs (AMD EPYC).", "r²SCAN single point with independent-particle optics (10 atoms, 5×5×5 k-mesh, 1 k-point for the optics, 27 empty bands): 11 s on 4 vCPUs (AMD EPYC).", "Together these used 5.5 vCPU-minutes."]}}